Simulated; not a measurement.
{"material": "amorphous SiO₂/largely crystalline HfO₂ with an oxide layer of 75% Nb and 25% Ta", "family": "dipole layers between amorphous silica and largely crystalline hafnia", "design": {"dopant": "Ta", "codopant": "Nb", "share": 75}, "added_cations_1e14_per_cm2": {"Nb": 5.44, "Ta": 1.81}, "method": "Learned potentials made this structure. NEP89 quenched the two films, and PET-MAD relaxed them, and then, with every mass set to 25 u, melted the middle of the stack at 5000 K, held it at 3200 K for 4.5 ps, cooled it to 1400 K in 9 ps and then to 100 K, and relaxed it. r²SCAN at 500 eV (PAW, Γ point, dipole correction) then relaxed it for up to 12 steps, towards 0.12 eV/Å. Atoms tagged 0 stayed where the potentials put them, and those tagged 2 moved as one body. The undoped stacks' and crystalline oxides' values were calculated beforehand in the DFT code, with the same PAW files. A threshold shift is the vacuum step of a blank, which is the same stack with a layer of HfO₂, less this stack's.", "check_against_measurements": "This method missed its check: for six elements, differences between mean shifts were 0.32 V off, where 0.25 was allowed and predicting no change gives 0.44. That supports a large change's direction, and not its size. The other quantities are unchecked. No measured shift was compared for Nb.", "limits": "There is no silicon channel, gate metal or fixed charge, and the layer was put at the interface by hand. The potentials have no explicit long-range electrostatics. PET-MAD's energies favour large dipoles more than r²SCAN's do, so it probably exaggerates differences between layers. The slab's free faces can set its gap. The melt's height is fixed by an assumed volume for each oxide, which the added thickness mostly repeats.", "note": "This is one small glass. Its step scatters from glass to glass by 0.6 to 1.2 V, depending on the layer, so only the mean of many is a prediction. A state's shares are as the DFT code divides it among the atoms, and another division would give other shares.", "zero_of_the_shifts": "The blank only adds HfO₂ to HfO₂, which should shift nothing, yet its vacuum step lies 0.26 ± 0.05 V from that of the stack with no layer, for an unknown cause. So the zero of these shifts is unsure by about that much, and those from the blank were mostly more negative than the measured ones.", "threshold_shift_of_all_cells_V": {"mean": -0.292, "standard_error": 0.065, "cells": 128, "mean_from_the_stack_with_no_layer": -0.027}, "r2SCAN": {"vacuum_step_hafnia_less_silica_eV": -1.395, "slab_gap_eV": 2.929, "highest_filled_state_shares": {"O": 0.95, "Si": 0.0, "Hf": 0.05, "Nb": 0.0, "Ta": 0.0}, "lowest_empty_state_shares": {"O": 0.3, "Si": 0.0, "Hf": 0.02, "Nb": 0.64, "Ta": 0.03}, "threshold_shift_V": 0.648, "largest_force_left_eV_per_angstrom": 0.067, "dopants": {"Nb": {"effective_coordination_number": 5.37, "oxygen_bond_angstrom": 1.978, "share_of_its_oxygens_on_Si": 0.22, "share_of_its_oxygens_on_Hf": 0.63}, "Ta": {"effective_coordination_number": 5.65, "oxygen_bond_angstrom": 1.978, "share_of_its_oxygens_on_Si": 0.09, "share_of_its_oxygens_on_Hf": 0.55}}, "Si_O_Si_bridges": 44, "oxygens_on_one_Si": 8, "O_O_bonds": 0}, "structure_from_the_learned_potentials": {"cell_angstrom": [10.5, 10.5, 30.0], "elements": "O Si Si O Si Si O O O O O O O O Si Si O Si O O Si O Si O O O O O O O O O Si Si Si Si O Si O O O O O O O O O Si Si Si O O Si O Si Si Si O O Si O Si O O O O O O O O Si O O O O Hf O Hf Hf O O Hf O O Hf O O O O O O O O O Hf O O O O Hf Hf O Hf Hf Hf O O Hf O Hf O O Hf Hf Hf O Hf O Hf Hf O Hf O O O O O O O O O O O O Hf O O Hf O O Hf Hf O O O O O Nb O O O O O O Ta Nb Ta O O O Nb O O O Nb Nb O O O O Nb O", "tags": "0011110101001001111010101000011110000011100111111000010001011110000010012121122121112112222211121212122112222122222112121111111221211112222112121111111111111111111111111111", "positions_angstrom": [[3.792, 8.636, 7.874], [7.759, 6.128, 6.141], [9.841, 1.335, 9.782], [5.281, 6.28, 12.183], [0.037, 8.769, 9.166], [2.216, 9.182, 11.261], [2.529, 9.743, 5.945], [3.953, 4.967, 10.015], [0.84, 8.974, 7.749], [9.613, 7.445, 9.08], [9.82, 1.981, 8.277], [0.315, 0.647, 6.257], [1.038, 8.525, 10.399], [5.934, 2.507, 5.851], [5.158, 8.145, 8.616], [7.064, 0.116, 14.102], [9.822, 4.117, 12.129], [3.178, 1.092, 9.339], [6.898, 1.146, 12.862], [5.305, 6.587, 8.233], [0.625, 3.167, 11.915], [7.894, 6.068, 7.752], [5.7, 4.794, 12.761], [7.062, 10.428, 5.805], [6.282, 2.481, 10.402], [6.581, 5.103, 5.693], [7.075, 1.338, 8.003], [5.059, 8.904, 5.568], [7.426, 7.683, 5.732], [5.256, 8.188, 10.238], [3.128, 7.883, 11.584], [6.491, 0.142, 10.321], [8.588, 5.055, 11.696], [0.003, 4.905, 6.28], [1.467, 10.311, 7.03], [2.9, 5.617, 6.074], [6.392, 8.9, 7.873], [5.436, 4.038, 6.159], [4.504, 3.796, 12.245], [7.687, 0.76, 15.46], [8.643, 1.573, 10.855], [0.161, 3.307, 6.127], [8.515, 2.015, 5.954], [7.154, 4.437, 12.088], [1.646, 9.79, 12.676], [0.504, 2.092, 10.667], [3.161, 2.43, 10.241], [7.114, 1.34, 11.282], [6.067, 1.324, 9.237], [7.073, 1.446, 6.385], [10.377, 5.223, 7.879], [4.625, 1.343, 8.583], [3.629, 8.592, 6.238], [8.718, 5.162, 10.085], [6.535, 8.962, 6.234], [9.963, 1.967, 6.657], [4.356, 5.309, 8.498], [1.924, 4.117, 11.64], [9.2, 5.596, 5.559], [3.411, 3.814, 11.038], [3.0, 10.334, 10.378], [4.734, 7.734, 11.724], [9.876, 10.225, 9.527], [1.372, 5.433, 5.606], [4.016, 4.548, 5.487], [2.956, 5.472, 7.7], [5.168, 4.098, 7.774], [2.117, 0.875, 8.104], [0.816, 2.447, 13.367], [3.246, 7.139, 5.667], [9.157, 5.873, 8.732], [2.245, 0.711, 15.1], [4.359, 7.456, 24.513], [0.348, 1.678, 17.145], [0.862, 10.27, 24.468], [6.145, 10.45, 20.481], [4.409, 9.083, 20.728], [0.861, 3.65, 22.978], [4.362, 8.902, 22.991], [5.05, 8.679, 13.016], [6.114, 5.065, 22.496], [2.654, 5.222, 20.375], [7.841, 9.097, 20.794], [6.389, 7.271, 14.991], [4.361, 3.65, 22.98], [9.574, 6.85, 17.724], [7.689, 4.532, 16.989], [6.113, 10.315, 22.506], [0.86, 5.016, 24.453], [7.859, 10.27, 24.467], [7.863, 5.017, 24.453], [2.612, 5.064, 22.497], [7.712, 1.165, 20.552], [6.205, 9.377, 18.727], [2.703, 10.274, 20.309], [7.859, 2.212, 24.509], [0.89, 3.929, 20.749], [7.859, 7.457, 24.511], [9.595, 9.318, 18.705], [6.11, 6.312, 24.083], [6.093, 5.512, 16.186], [4.359, 2.21, 24.511], [0.861, 8.904, 22.993], [0.89, 2.721, 18.852], [9.414, 10.39, 16.835], [2.612, 2.535, 22.696], [9.611, 7.789, 22.701], [7.861, 8.903, 22.992], [9.61, 10.316, 22.511], [8.041, 2.648, 19.189], [6.11, 7.789, 22.7], [2.61, 10.316, 22.508], [9.61, 6.311, 24.083], [9.609, 1.068, 24.092], [2.611, 6.312, 24.083], [0.916, 6.473, 19.674], [9.632, 5.265, 20.387], [0.861, 2.212, 24.507], [9.484, 10.35, 20.44], [6.11, 1.065, 24.09], [5.67, 10.175, 14.89], [7.895, 7.914, 18.607], [2.269, 3.518, 15.755], [6.191, 3.072, 19.058], [2.364, 1.462, 19.226], [3.996, 3.742, 20.726], [7.891, 0.932, 17.862], [9.61, 2.537, 22.697], [4.365, 10.268, 24.465], [6.172, 6.881, 17.888], [4.362, 5.016, 24.453], [8.32, 6.607, 20.005], [5.924, 4.678, 14.351], [0.853, 9.595, 20.886], [4.439, 7.923, 18.753], [9.612, 5.064, 22.495], [6.109, 2.536, 22.696], [7.86, 3.651, 22.978], [2.612, 7.79, 22.701], [4.052, 6.514, 20.029], [4.305, 2.716, 19.008], [2.611, 1.067, 24.091], [10.004, 1.634, 19.725], [0.861, 7.456, 24.512], [10.298, 0.399, 15.014], [7.96, 8.988, 16.693], [10.119, 3.671, 15.626], [2.975, 5.096, 16.597], [8.257, 3.842, 20.793], [1.001, 5.789, 16.753], [2.809, 8.445, 14.804], [0.66, 8.932, 16.634], [10.274, 8.255, 14.142], [8.766, 6.168, 15.242], [0.9, 2.178, 15.255], [4.764, 8.264, 14.917], [9.473, 5.096, 16.666], [8.657, 6.544, 12.422], [2.514, 4.108, 18.538], [4.539, 1.084, 20.243], [1.043, 7.505, 17.934], [2.895, 6.823, 17.697], [7.813, 9.283, 13.576], [4.633, 4.368, 17.203], [6.279, 10.484, 16.882], [1.374, 9.624, 14.567], [9.732, 4.105, 18.54], [2.524, 8.901, 18.842], [4.061, 6.243, 15.515], [5.098, 1.201, 17.453], [8.61, 7.591, 13.999], [4.807, 8.932, 16.72]]}, "structure_after_r2SCAN": {"cell_angstrom": [10.5, 10.5, 30.0], "elements": "O Si Si O Si Si O O O O O O O O Si Si O Si O O Si O Si O O O O O O O O O Si Si Si Si O Si O O O O O O O O O Si Si Si O O Si O Si Si Si O O Si O Si O O O O O O O O Si O O O O Hf O Hf Hf O O Hf O O Hf O O O O O O O O O Hf O O O O Hf Hf O Hf Hf Hf O O Hf O Hf O O Hf Hf Hf O Hf O Hf Hf O Hf O O O O O O O O O O O O Hf O O Hf O O Hf Hf O O O O O Nb O O O O O O Ta Nb Ta O O O Nb O O O Nb Nb O O O O Nb O", "tags": "0011110101001001111010101000011110000011100111111000010001011110000010012121122121112112222211121212122112222122222112121111111221211112222112121111111111111111111111111111", "positions_angstrom": [[3.792, 8.636, 7.874], [7.759, 6.128, 6.141], [9.897, 1.332, 9.76], [5.374, 6.269, 12.16], [0.054, 8.744, 9.162], [2.287, 9.094, 11.17], [2.529, 9.743, 5.945], [4.025, 4.954, 10.016], [0.84, 8.974, 7.749], [9.588, 7.456, 9.071], [9.82, 1.981, 8.277], [0.315, 0.647, 6.257], [1.102, 8.421, 10.335], [5.934, 2.507, 5.851], [5.158, 8.145, 8.616], [7.247, 0.162, 13.866], [9.9, 4.092, 12.113], [3.189, 1.074, 9.338], [6.962, 1.302, 12.771], [5.305, 6.587, 8.233], [0.721, 3.207, 11.79], [7.894, 6.068, 7.752], [5.804, 4.776, 12.708], [7.062, 10.428, 5.805], [6.334, 2.567, 10.309], [6.581, 5.103, 5.693], [7.075, 1.338, 8.003], [5.059, 8.904, 5.568], [7.426, 7.683, 5.732], [5.349, 8.204, 10.21], [3.218, 7.812, 11.515], [6.51, 0.216, 10.316], [8.671, 5.046, 11.691], [0.003, 4.905, 6.28], [1.467, 10.311, 7.03], [2.9, 5.617, 6.074], [6.392, 8.9, 7.873], [5.436, 4.038, 6.159], [4.561, 3.801, 12.25], [7.946, 0.787, 15.195], [8.708, 1.621, 10.814], [0.161, 3.307, 6.127], [8.515, 2.015, 5.954], [7.231, 4.406, 12.001], [1.726, 9.718, 12.564], [0.58, 2.122, 10.568], [3.23, 2.375, 10.308], [7.17, 1.449, 11.195], [6.064, 1.363, 9.216], [7.073, 1.446, 6.385], [10.377, 5.223, 7.879], [4.625, 1.343, 8.583], [3.629, 8.592, 6.238], [8.786, 5.151, 10.086], [6.535, 8.962, 6.234], [9.963, 1.967, 6.657], [4.356, 5.309, 8.498], [1.977, 4.204, 11.506], [9.2, 5.596, 5.559], [3.48, 3.806, 11.026], [3.047, 10.268, 10.31], [4.824, 7.706, 11.658], [9.95, 10.216, 9.572], [1.372, 5.433, 5.606], [4.016, 4.548, 5.487], [2.956, 5.472, 7.7], [5.168, 4.098, 7.774], [2.117, 0.875, 8.104], [1.083, 2.433, 13.164], [3.246, 7.139, 5.667], [9.157, 5.873, 8.732], [2.535, 0.704, 14.908], [4.775, 7.583, 24.1], [0.611, 1.786, 16.848], [1.278, 10.398, 24.055], [6.565, 10.703, 20.088], [4.818, 9.2, 20.326], [1.277, 3.778, 22.565], [4.778, 9.029, 22.578], [5.2, 8.726, 12.858], [6.529, 5.193, 22.083], [3.092, 5.35, 19.995], [8.221, 9.242, 20.382], [6.674, 7.35, 14.74], [4.776, 3.777, 22.567], [10.017, 6.954, 17.438], [8.131, 4.41, 16.941], [6.529, 10.443, 22.093], [1.276, 5.143, 24.04], [8.275, 10.397, 24.054], [8.279, 5.144, 24.04], [3.027, 5.192, 22.084], [8.164, 1.32, 20.217], [6.593, 9.484, 18.399], [3.104, 10.358, 19.92], [8.274, 2.339, 24.096], [1.316, 4.033, 20.374], [8.274, 7.584, 24.098], [9.904, 9.483, 18.34], [6.526, 6.439, 23.67], [6.642, 5.561, 16.002], [4.775, 2.337, 24.098], [1.277, 9.031, 22.58], [1.302, 2.821, 18.526], [9.659, 10.485, 16.5], [3.028, 2.663, 22.283], [10.027, 7.916, 22.288], [8.277, 9.03, 22.579], [10.026, 10.443, 22.098], [8.44, 2.832, 18.734], [6.526, 7.916, 22.287], [3.026, 10.444, 22.096], [10.026, 6.438, 23.67], [10.025, 1.196, 23.679], [3.026, 6.439, 23.67], [1.338, 6.609, 19.372], [10.055, 5.398, 20.025], [1.277, 2.34, 24.095], [9.867, 10.52, 20.065], [6.526, 1.192, 23.677], [5.887, 10.205, 14.677], [8.312, 8.059, 18.349], [2.678, 3.509, 15.515], [6.552, 2.947, 18.822], [2.756, 1.514, 18.781], [4.399, 3.858, 20.347], [8.193, 1.009, 17.557], [10.026, 2.664, 22.284], [4.781, 10.395, 24.052], [6.603, 6.95, 17.624], [4.778, 5.143, 24.04], [8.735, 6.742, 19.712], [6.138, 4.653, 14.276], [1.247, 9.715, 20.474], [4.873, 7.978, 18.503], [10.028, 5.192, 22.082], [6.525, 2.664, 22.284], [8.275, 3.778, 22.566], [3.027, 7.918, 22.288], [4.54, 6.608, 19.823], [4.655, 2.788, 18.668], [3.027, 1.194, 23.678], [10.386, 1.796, 19.37], [1.277, 7.584, 24.099], [10.579, 0.484, 14.736], [8.308, 8.993, 16.319], [10.529, 3.82, 15.321], [3.417, 5.101, 16.307], [8.66, 3.99, 20.349], [1.427, 5.878, 16.428], [3.045, 8.433, 14.63], [1.036, 9.026, 16.387], [10.361, 8.268, 14.149], [8.721, 6.126, 15.216], [1.27, 2.207, 15.027], [4.968, 8.276, 14.73], [9.894, 5.172, 16.421], [8.755, 6.513, 12.447], [2.912, 4.193, 18.199], [4.846, 1.183, 19.962], [1.509, 7.548, 17.634], [3.345, 6.778, 17.5], [7.995, 9.352, 13.289], [5.074, 4.434, 16.969], [6.55, 10.54, 16.608], [1.578, 9.615, 14.462], [10.25, 4.261, 18.199], [2.919, 8.924, 18.48], [4.402, 6.328, 15.251], [5.391, 1.274, 17.14], [8.674, 7.67, 13.956], [5.097, 8.977, 16.51]]}, "run_times": ["melt and quench of 2 cells with the learned potential PET-MAD, 64 runs (172 atoms): 2,526 to 6,703 s each on 4 vCPUs (AMD EPYC, Intel Xeon).", "r²SCAN relaxation, 128 runs (172 atoms): 105 to 1,336 s each on 16 vCPUs (AMD EPYC, Intel Xeon).", "HSE06 single point, 4 runs (172 atoms): 536 to 884 s each on 16 vCPUs (AMD EPYC)."]}